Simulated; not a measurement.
{"material": "A free film of wurtzite (P6₃mc) GaN with (0001) faces, 5 layers of cations thick, at its crystal's own lattice, bare", "series": ["A free film of wurtzite (P6₃mc) GaN with (0001) faces, at its crystal's own lattice, bare. What changes is the thickness.", "A free film of a compound in the phase wurtzite (P6₃mc) with (0001) faces, 5 layers of cations thick, at its crystal's own lattice, bare. What changes is the compound."], "method": "Plane-wave PAW DFT in VASP 6.6.1, with static nuclei and a 600 eV cutoff, on a neutral periodic film of Ga5N5 with 14 Å of vacuum and a dipole correction. It was cut from the crystal's r²SCAN+rVV10 structure (indexed on a cell of 3.185, 3.185 and 5.188 Å at 90.0°, 90.0° and 120.0°), with a face of 3.185 × 3.185 Å at 60.0°. Energies are on a 3×6 k-mesh that is shifted off Γ. There is no vibrational energy, substrate or electrode. The learned potential PET-MAD, with an electrostatic term of ours, relaxed 340 arrangements of a face on 1 cut between the layers of cations, with the inside held, and then 19 whole films. It also relaxed 1 start made from the forms that like films take at another thickness or strain, in a smaller cell or in a like compound. With steps from PET-MAD, r²SCAN+rVV10 relaxed 2 structures, and this is the lowest that keeps the phase. The others ended -0.25 eV from it. One that only DFT keeps may have little or no barrier against leaving its phase. No larger cell was searched, and no other phase unless this film or a like one fell into it. Every atom was free, with no symmetry. The other functionals' values are single points on that structure and on its crystal's. By our own marks, a film keeps its phase if at most a twentieth of its middle layers' bonds break, as few are new, and as vectors they lie within 0.28 Å of the crystal's on average. A bond that moves by over 1.2 Å counts as broken.", "known_errors": ["r²SCAN+rVV10's bare surface energies, as means over Wulff shapes, against 17 measured on oxides, nearly all by calorimetry on powders: 28% off on average (our mark is 25%), and 7 are too large in size; the changes between them are 79% off (mark 50%), and 37 of 49 go the right way. This missed our marks. The measurements disagree too: monoclinic ZrO2 has 3.45 J/m² by its heat of solution (Radha et al., 2009), and 1.93 by that of adsorbing water (Drazin and Castro, 2015).", "r²SCAN+rVV10's shifts of the outer atoms, against 18 from diffraction on TiO2, Al2O3, MgO and ZnO: 64% off on average (our mark is 40%), and 12 are too large in size; 16 of 18 have the right sign. This missed our marks.", "The crystals' ionisation energies in HSE06, one-shot or self-consistent, against 9 from photoemission on oxides and GaN: 7% off on average (our mark is 10%), and 3 are too large in size; the changes between them are 71% off (mark 50%), and 24 of 27 go the right way. This missed our marks.", "A search with twice the effort, from another seed, found a lower form, by over 0.02 J/m², in 0 of 40 bare films that keep their phase. The largest gain was 0.00 J/m², or 0% of their mean surface energy.", "The records give the forms so found, but a film with no such start may have missed as much.", "In PBEsol, Quantum ESPRESSO's energies for each area differ from VASP's by 1.1% on average, in 82 of our bare films.", "On average over the 22 of our bare GaN films that had both, one-shot HSE06 differs from self-consistent HSE06 by 0.2% in the energy for each area, +0.15 eV (+2.4%) in the ionisation energy and -0.00 eV (-0.1%) in the gap."], "doubts": ["Some of these results are doubtful; see the notes after them."], "thickness_at_the_crystal's_density_nm": 1.3, "r²SCAN+rVV10_phase": "Of the 8 bonds that its middle has as cut, it has broken 0, and it has made 0 new. As vectors they lie 0.10 Å from the crystal's. The coordination there is 3.9. So it keeps its phase. It is only metastable, as another film that was found lies 0.25 eV a cell (50 meV per cation) lower in r²SCAN+rVV10, at the same lattice. Of the 8 bonds that that one's middle has as cut, it has broken 0, and it has made 0 new. As vectors they lie 0.62 Å from the crystal's. The coordination there is 3.0. So it has left its phase, as it was cut. Of the compound's crystals that we calculated, each turned and strained to fit, the nearest to its middle is layered hexagonal (P6₃/mmc), with the atoms a root-mean-square 0.00 Å off, and the next is wurtzite (P6₃mc), at 0.32 Å.", "energies": {"about": "The film's energy over that of its crystal, for the area of its two faces, so it's their mean.", "excess_energy_J_per_m2": {"r²SCAN+rVV10": 3.451, "r²SCAN": 3.241, "PBEsol": 3.031, "LDA": 3.168, "spread_as_percent_of_the_main_value": 12}, "the_compound's_usual_phase": "wurtzite (P6₃mc)", "the_film's_energy_over_that_phase's_crystal_meV_per_cation": {"r²SCAN+rVV10": 756.7, "r²SCAN": 710.8, "PBEsol": 664.7, "LDA": 694.6}}, "r²SCAN+rVV10_stress": {"about": "The film's stress beyond its crystal's, as the mean of its two faces. It's positive where a face would shrink, and x is along the cell's first axis.", "excess_stress_N_per_m": {"xx": -3.21, "yy": -3.13, "xy": 0.07}}, "r²SCAN+rVV10_polarisation": {"the_crystal's_bound_charge_by_formal_charges": "0.74 e on each face of the cell (135 μC/cm²), positive on the top", "cations'_mean_shift_against_the_anions_along_x_y_and_the_normal_A": {"in_the_crystal": [0.0, 0.0, 0.64], "in_the_film's_middle": [0.0, 0.0, 0.531]}, "about_that_shift": "The film's is the crystal's, plus the mean change in each middle cation's offset from the centre of the 5 anions that are its nearest in the unstrained crystal.", "that_shift_in_the_middle_along_the_crystal's_as_percent_of_it": 83}, "levels_eV": {"the_top's_vacuum_over_the_bottom's": {"r²SCAN+rVV10": -2.46, "r²SCAN": -2.51, "PBEsol": -2.37, "LDA": -2.51}, "a_triplet's_energy_over_this_state_in_r²SCAN+rVV10": "about 1.2. "}, "r²SCAN+rVV10_structure": {"about": "Coordinations are Hoppe's effective ones, with their weighted bond lengths. An anion's charge is Bader's, with its hydrogens'. A face's anions are those down to 1.2 Å under its outer layer of cations.", "space_group_within_0.05_A": "P3m1", "its_cut_leaves_two_like_faces": false, "the_crystal": {"coordination": 4.0, "bond_A": 1.949, "bader_charge_e": 1.62, "anions": ["2 N on 4 cations at 1.95 Å, -1.62 e"]}, "layers_of_cations_from_the_top": {"coordination": [3.0, 3.9, 3.9, 3.9, 3.7], "bond_A": [1.922, 1.94, 1.937, 1.93, 1.893], "bader_charge_e": [1.3, 1.61, 1.63, 1.64, 1.66]}, "spacings_between_them_A": [2.621, 2.579, 2.581, 2.601], "their_changes_from_the_crystal's_percent": [1.1, -0.6, -0.5, 0.3], "each_face's_anions_and_any_foreign_ones_inside": {"top": ["1 N on 4 cations at 1.96 Å, -1.59 e"], "bottom": ["1 N on 3 cations at 1.87 Å, -1.41 e"]}, "cell_A": [[3.185, 0.0, 0.0], [1.592, 2.758, 0.0], [0.0, 0.0, 24.7]], "fractional_positions": {"Ga": "0.3336 0.3297 0.7167; 0.6677 0.6625 0.6106; 0.3341 0.3296 0.5062; 0.6674 0.6634 0.4017; 0.3323 0.3311 0.2964", "N": "0.6677 0.6626 0.6941; 0.3343 0.3293 0.5888; 0.6673 0.6630 0.4845; 0.3341 0.3300 0.3813; 0.6657 0.6644 0.2833"}}, "notes_on_the_results": {"doubts": ["The gap of the film is closed in r²SCAN+rVV10, so electrons may have moved between its faces or into empty states. Its k-mesh is then too coarse, so its energies and the vacuum's step are unsure, and no band edge is given.", "By formal charges, the crystal's polarisation and any moved ions leave over 11 μC/cm² on each face. So its energy and stress include those of the field and the changed polarisation throughout it, and aren't its faces' own.", "Any faces with which it leaves its phase are passed over, so its faces needn't be those that it has at other thicknesses.", "No barrier towards the lower film was calculated, so this one may only rest on a shoulder on the way there."]}, "run_times": ["a crystal's r²SCAN+rVV10 relaxation in VASP, with steps from PET-MAD, 4 runs (2 to 4 atoms): 209 to 715 s each on 8 vCPUs (AMD EPYC).", "a search of the faces with the learned potential PET-MAD, 2 runs (10 atoms): 97 to 106 s each on 16 vCPUs (AMD EPYC, Intel Xeon).", "a film's r²SCAN+rVV10 relaxation in VASP, with steps from PET-MAD, 2 runs (10 atoms): 352 to 1,851 s each on 8 vCPUs (Intel Xeon).", "relaxations with the learned potential PET-MAD (10 atoms): 25 s on 8 vCPUs (Intel Xeon).", "a film's single points in VASP, in r²SCAN+rVV10, r²SCAN, PBEsol and the LDA, with Bader's charges by critic2 (10 atoms): 1,380 s on 8 vCPUs (AMD EPYC).", "a film's r²SCAN+rVV10 single point in VASP, as a triplet (10 atoms): 706 s on 8 vCPUs (AMD EPYC).", "a crystal's single points in VASP, in r²SCAN+rVV10, r²SCAN, PBEsol and the LDA, with Bader's charges by critic2, 2 runs (4 atoms): 160 to 286 s each on 8 vCPUs (AMD EPYC).", "a crystal's r²SCAN+rVV10 relaxation in VASP, with steps from PET-MAD (8 atoms): 533 s on 16 vCPUs (AMD EPYC).", "a crystal's one-shot HSE06 single point in VASP, after one in r²SCAN+rVV10, 2 runs (4 atoms): 238 to 320 s each on 8 vCPUs (AMD EPYC)."]}